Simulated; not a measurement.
{"property": "migration barrier, by several methods", "host": "WS2", "host_structure": "bulk 2H", "defect": "interstitial Cu", "charge": 1, "unpaired_electrons": 0, "definition": "The highest point of the lowest path that was found on which the guest can travel without end in at least one direction, counted from the defect's lowest form (a form is a relaxed local minimum), at a fixed charge and spin. As for diffusion in equilibrium, the path needn't pass through that form, though a guest that starts there has to get out of it first. The guest may take a host atom's site while that atom stays beside it (within 3.3 Å for the lowest form, unless the path has a lower one, and about 4.7 Å on the way, or 0.3 Å more in the larger cell). It leaves out the energy to form the defect, and any trapping at others. That path is r²SCAN's, for travel within the (0 0 1) plane. A rough first look in r²SCAN tried the charges +2, +1 and 0, and set aside +2, for which it had no lowest form that held its carriers. This one was taken as the lowest of the rest over part of the gap. It needn't be the stable one at a given Fermi level.", "in_every_method": "The structures are r²SCAN's, in fixed supercells on the host's measured lattice (Schutte et al., 1987, doi:10.1016/0022-4596(87)90057-0), and the other methods' values are at those. A method shares the doubts of those that it builds on. There is no zero-point, thermal or spin–orbit term, and the two functionals have no added dispersion term. The values are for supercells with no spin polarisation, and a state with opposite moments on two parts of the defect can be lower. A charged cell has a uniform background, and no correction, which would nearly cancel in a barrier.", "check_against_measurements": "Only the two functionals were set against measurements of anything like this defect. The search can miss a lower form or path, which no later method would mend, and a measured barrier can include trapping or be along a harder direction.", "methods": [{"method": "r²SCAN", "program": "dft", "how": "Plane-wave PAW DFT, on the host's measured lattice (Schutte et al., 1987, doi:10.1016/0022-4596(87)90057-0), with the supercell fixed and all atoms free, but for one far atom in each layer, whose two coordinates along the layer were fixed to keep the layers in register. Forms were relaxed from many starts and joined by climbing-image elastic bands, in r²SCAN at 420 eV, in 72 sites with one mean-value k-point. The search then went on from its low forms and hops in 192 sites with one mean-value k-point. In all it took 76 relaxations and 32 bands in r²SCAN. r²SCAN's barrier is from single points on the deciding structures, at 520 eV with 2×2×2 k-points. Those runs were made earlier, and aren't among the times below.", "known_error": "It missed 10 loosely measured barriers of interstitials, most in nitrides, by 0.43 eV on average (at worst 1.15 too low).", "barrier_eV": 0.47}, {"method": "HSE06", "program": "dft", "how": "r²SCAN's value, plus the change from r²SCAN to HSE06 in self-consistent single points, in 72 sites at 520 eV with one mean-value k-point.", "known_error": "With its own structures it did about as well as r²SCAN on those.", "barrier_eV": 0.38}, {"method": "RPA+ on r²SCAN's orbitals", "program": "dft", "how": "r²SCAN's value, plus the change from r²SCAN to exact exchange with random-phase correlation and a local short-range correction, evaluated once on r²SCAN's orbitals. That is for the whole cell of 72 sites at 500 eV, without the cores' correlation, at the one k-point (½, ½, 0).", "known_error": "It wasn't checked on this sort of defect, and was no nearer than r²SCAN to other guests' measured barriers. Another k-point moved its change by up to 0.24 eV in a test with a small gap, and by 0.03 or less in four others.", "barrier_eV": 0.36, "each_run_with_its_scf": ["31.1 minutes on 32 vCPUs, with 23 GiB", "26.9 minutes on 32 vCPUs, with 23 GiB"]}, {"method": "RPA+ on HSE06's orbitals", "program": "dft", "how": "HSE06's value, plus the change from HSE06 to exact exchange with random-phase correlation and a local short-range correction, evaluated once on HSE06's orbitals. That is for the whole cell of 72 sites at 500 eV, without the cores' correlation, at the one k-point (½, ½, 0).", "known_error": "It wasn't checked on this sort of defect, and was no nearer than r²SCAN to other guests' measured barriers. Other k-points moved its change by up to 0.05 eV in five hops in Si and Ge.", "doubts": ["Some of these results are doubtful; see the notes after them."], "barrier_eV": 0.36, "each_run_with_its_scf": ["31.0 minutes on 32 vCPUs, with 32 GiB", "32.6 minutes on 32 vCPUs, with 32 GiB"], "notes_on_the_results": {"doubts": ["The program warned of gap_may_close, as given below."]}}, {"method": "CCSD(T) embedded in RPA+", "program": "dft", "how": "The value in RPA+ on HSE06's orbitals, plus the change when coupled cluster with singles, doubles and perturbative triples replaces it for 64 electrons on and around 1 Cu, 4 S and 1 W, in the same cell and at the same k-point. It keeps about 8 to 11 virtual natural orbitals for each occupied one, with an MP2 correction for more. The rest of the crystal stays in RPA+.", "known_error": "It wasn't checked on this sort of defect, and was no nearer than r²SCAN to other guests' measured barriers. A larger region or more virtual orbitals moved it by up to 0.03 eV in five simple closed-shell hops.", "doubts": ["Some of these results are doubtful; see the notes after them."], "barrier_eV": 0.49, "each_run_with_its_scf_and_rpa": ["79.9 minutes on 32 vCPUs, with 43 GiB", "78.9 minutes on 32 vCPUs, with 42 GiB"], "notes_on_the_results": {"doubts": ["The program warned of embedding_orbital_count_uncertain and gap_may_close, as given below."]}}], "warnings_in_those_runs": {"gap_may_close": "In an SCF for embedding: The band gap may be spurious or overestimated because this calculation uses exact exchange with too few k-points.", "correlation_precision": "With these settings, the correlated method runs partly below double precision.", "embedding_orbital_count_uncertain": "The ccsd_t region doesn't have a well-defined number of occupied orbitals, so its energy can jump between runs."}, "structures": {"about": "r²SCAN's places in the smaller cell, in Å, of the atoms near the change, at the minimum and then at the saddle, where like atoms are paired by nearness. The saddle needn't lie beside the minimum, so the arrows needn't show a single hop, and an atom's periodic image may be nearer to the guest than the place that is shown. A star marks CCSD(T)'s region.", "unit_cell_ang": [[3.153, 0.0, 0.0], [-1.577, 2.731, 0.0], [0.0, 0.0, 12.323]], "supercell_ang": [[0.0, 10.922, 0.0], [-9.459, 5.461, 0.0], [0.0, 0.0, 12.323]], "atoms": ["Cu* 0.00 0.00 0.00 → 0.00 -1.00 0.27", "S* 0.00 0.01 2.10 → 0.00 0.02 2.12", "S* 1.66 -0.96 -1.12 → 1.64 -0.96 -1.17", "S* -1.66 -0.96 -1.12 → -1.64 -0.96 -1.16", "S* 0.00 1.91 -1.12 → 0.00 1.81 -1.11", "W* 0.00 0.00 -2.68 → 0.00 -0.01 -2.70", "S 1.58 -2.72 1.98 → 1.57 -2.71 2.01", "S -1.58 -2.72 1.98 → -1.57 -2.71 2.01", "S 0.00 -3.65 -1.12 → 0.00 -3.65 -1.13"]}, "run_times": ["r²SCAN single point, in the DFT code, 2 runs (73 atoms): 12 to 14 s each on 16 vCPUs (AMD EPYC).", "HSE06 single point, in the DFT code, 2 runs (73 atoms): 73 to 76 s each on 16 vCPUs (AMD EPYC).", "RPA+ single point on r²SCAN's orbitals, in the DFT code, 2 runs (73 atoms): 1,618 to 1,870 s each on 32 vCPUs (AMD EPYC, Intel Xeon).", "RPA+ single point on HSE06's orbitals, in the DFT code, 2 runs (73 atoms): 1,864 to 1,958 s each on 32 vCPUs (AMD EPYC).", "CCSD(T) within RPA+ single point on HSE06's orbitals, in the DFT code, 2 runs (73 atoms): 4,735 to 4,795 s each on 32 vCPUs (AMD EPYC)."]}